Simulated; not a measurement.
{"subject": "A step of wet etching: the Si–N bond of Si(NH₂)₂(OH)–NHSiH₃, attacked in water by water, helped by NH₃, with 3 further water molecules", "context": "The cluster is a free molecule that stands for one site of silicon nitride, with no lattice to hold it. The etchant is met in ammonia and the SC-1 clean. Clusters and etchants are crossed systematically, so this needn't be a workable etch, and one step's rate isn't a film's etch rate.", "cluster_smiles": "N[Si:1](N)(O)[NH:2][SiH3]", "etchant_smiles": "[OH2:3].N", "numbered_atoms": "1 is the centre, 2 leaves it, and 3 or an atom like it attacks. Protons on N, O, S and halogens are free to move, so the names are of the starting forms.", "total_charge": 0, "method": {"search": "A learned potential (OrbMol-v2), with a correction for the solvent that we fitted to DFT, searched at random for the complexes, intermediates and saddles, with protons passing directly or by way of the other molecules. It kept only paths on which the named etchant breaks the named bond, though a water may bind the centre too, and which leave the cluster's other bonds whole. So an attack by another of the molecules, on another bond or on a capping group may be faster. Most of that search ran on a quicker network that we taught to copy the potential, which then refined the lowest. All structures are closed shells, so no path by way of radicals, or of the solid's own electrons and holes, was searched.", "structures_and_vibrations": "B3LYP-D4 in PySCF, in a C-PCM continuum of water with SMD's radii (but at least 2 Å for metals), then converged the lowest candidates, followed each saddle downhill to both its ends by relaxations in short steps, and gave the vibrations, by differences of its forces. Its basis is def2-SVP on H to F, and def2-TZVP on heavier atoms without the main groups' f functions, with diffuse functions on N, chalcogens and halogens. Every structure, vibration and energy here is from DFT or beyond. ", "energies": "Final energies are single points by PySCF, in the def2-TZVPD basis with density fitting, in SMD's continuum of water at 25 °C, with SMD18's radii for Br and I and at least 2 Å for each metal. Elements past Kr have def2's scalar-relativistic core potentials, and there is no other relativity, no spin–orbit coupling and no counterpoise correction. The second continuum is C-PCM, with 1.2 times the van der Waals radii (1.32 Å for H, and at least 2.4 Å for metals) and no surface tensions. The values in a vacuum are on the same structures. There most ions with two or more negative charges don't bind their last electrons, which only the basis holds in. CCSD(T) is a composite estimate of its basis limit in a vacuum, with ωB97M-V's solvation energy added: Hartree–Fock in quadruple zeta, MP2's correlation extrapolated from triple and quadruple zeta (both by PySCF), and Psi4's DLPNO-CCSD(T) less its local MP2 in triple zeta, with its normal cut-offs, but for a tight one on pairs and looser ones on triples. The bases are jun-cc-pV(n+d)Z for H, B to F and Al to Cl, cc-pwCVnZ for the d block, and aug-cc-pwCVnZ less its highest diffuse shell for the heavier p block, with core potentials from Cu on. The d block's outer cores and the heavier p block's d shells are correlated, and other cores are frozen. On 14 small reactions of ours, the local approximation was 0.014 eV (0.6% of their mean size) from canonical CCSD(T) on average, and at most 0.04 eV (3%), and bound every complex a little too weakly.", "charges_and_bond_orders": "Charges, Wiberg's bond orders (both in intrinsic atomic orbitals) and frontier levels are ωB97M-V's in SMD. Atoms are numbered by their lines in that point's own structure, and angles are in degrees.", "free_energies": "A free energy adds to each method's energy the zero-point and thermal terms of a rigid rotor and harmonic oscillator, with Grimme's free-rotor entropy for soft modes, at 1 mol/L. Each state is the lowest arrangement that was found for it, with no symmetry number or entropy of conformers, so values are for one bond. Changes of conformer and of hydrogen bonds, the moves of protons away from an intermediate's centre or within the reactants' and products' complexes, and a metal's uptake of water are all taken to be fast.", "barriers_and_rates": "The barrier is the largest rise in free energy along the path, from the separate reactants, their complex, or any intermediate that is reached before that rise's top. B3LYP-D4, with estimated thermal terms, judges which minima off the path are so reached. But where such a minimum seemed deep enough to raise the barrier, and its way in lay within about 30 kJ/mol of that top, ωB97M-V at 25 °C settles it for all methods. Every method's barrier is along the path that is lowest by ωB97M-V, which needn't be its own lowest. Rates are Eyring's, with no tunnelling or recrossing. The continuum is that of pure water at 25 °C at every temperature, which is a rough stand-in for a hot or concentrated bath, and its own entropy is counted in the energy. Bringing molecules together costs a gas's entropy here, so a barrier from the separate reactants probably grows too fast with temperature, by roughly 15 kJ/mol in 100 K, and these rates give no reliable activation energy."}, "known_errors": "These calculations missed their check against measurements, in every method. On 31 measured rates of molecules in water, ωB97M-V's barriers are 13 kJ/mol (17%) off on average, which is over a hundredfold in rate. It orders 49 of 53 clearly different pairs of molecules' rates rightly, but its differences are about as far off as the measured ones are large. Against 19 etch rates of Si, Ge and their compounds, each taken as one site's barrier, it's 27 kJ/mol (30%) off, and orders only 16 of 21 clear pairs rightly, so it doesn't predict selectivities. Its 22 activation energies are 30 kJ/mol (51%) too low on average. No molecule tested an oxidation, fluoride's attack on Si, or any bond of Si or Ge but Si–O, and nothing tested HfO₂, ZrO₂, a low-k film or any III–V compound but AlN. For Si–N bonds, ωB97M-V's barriers are 38 kJ/mol (40%) too low on average against six etch rates of silicon nitride, and they wrongly make it faster than silica in dilute HF. Water's own path also runs in such a bath, so a barrier above water's doesn't mean that this etchant slows the step. In our own tests, three new searches in place of the one, with an earlier and less thorough way of following them up, moved 102 barriers by 4 kJ/mol (6%) on average, 13 of them by over 10, and by at most 26. Converging and vibrating the structures again in a triple-zeta basis on every atom moved 21 smaller cases' barriers by 1.2 kJ/mol (1.4%) on average, and by at most 4. The forces leave out the grid's response. Adding it, on a finer grid, moved 34 structures' free energies by 0.3 kJ/mol on average (0.4% of a typical barrier), and by at most 3.", "separate_reactants": {"about": "The zero of every level is the cluster alone at 1 mol/L, and the etchant together with its waters at 1 mol/L, each in the continuum.", "cluster": {"centre": "Si2", "centre's_charge": 1.8, "centre's_neighbours": [{"atoms": "Si2–N5", "group": "NH(Si), which leaves", "length_ang": 1.723, "bond_order": 0.75, "charge": -1.21, "hydrogen_bonds_accepted": 0}, {"atoms": "Si2–N1", "group": "NH₂", "length_ang": 1.705, "bond_order": 0.84, "charge": -1.05, "hydrogen_bonds_accepted": 0, "angle_from_the_leaving_atom": 107}, {"atoms": "Si2–N3", "group": "NH₂", "length_ang": 1.713, "bond_order": 0.81, "charge": -1.06, "hydrogen_bonds_accepted": 0, "angle_from_the_leaving_atom": 121}, {"atoms": "Si2–O4", "group": "OH", "length_ang": 1.667, "bond_order": 0.7, "charge": -0.92, "hydrogen_bonds_accepted": 0, "angle_from_the_leaving_atom": 100}], "highest_filled_eV": -9.376, "lowest_empty_eV": 0.776}, "etchant_with_its_waters": {"molecules": "NH₃ + 4 H₂O", "highest_filled_eV": -10.638, "imaginary_modes_counted_as_real_per_cm": ["34i"]}}, "mechanism": "associative: the centre takes a new group, and the bond breaks afterwards", "lowest_path_found": [{"point": "the reactants' complex", "molecules": "Si₂H₈N₃O⁻ + NH₄⁺ + 4 H₂O", "free_energy_at_25_C_kJ_per_mol": {"ωB97M-V": 28.7, "PBE0-D3(BJ)": 13.2, "r²SCAN-D4": 13.3, "LC-ωPBE-D3(BJ)": 20.6, "ωB97M-V in C-PCM": 40.8}, "energy_without_thermal_terms_by_ωB97M-V_kJ_per_mol": -37.6, "centre": "Si2", "centre's_charge": 1.77, "centre's_neighbours": [{"atoms": "Si2–N5", "group": "NH(Si), which leaves", "length_ang": 1.738, "bond_order": 0.73, "charge": -1.2, "hydrogen_bonds_accepted": 0}, {"atoms": "Si2–N1", "group": "NH₂", "length_ang": 1.752, "bond_order": 0.71, "charge": -1.02, "hydrogen_bonds_accepted": 1, "angle_from_the_leaving_atom": 107}, {"atoms": "Si2–N3", "group": "NH₂", "length_ang": 1.745, "bond_order": 0.74, "charge": -1.02, "hydrogen_bonds_accepted": 1, "angle_from_the_leaving_atom": 110}, {"atoms": "Si2–O4", "group": "O", "length_ang": 1.602, "bond_order": 0.9, "charge": -1.03, "hydrogen_bonds_accepted": 3, "angle_from_the_leaving_atom": 112}]}, {"point": "saddle 1", "what": "Between the two ends of its descents, Si2–O9 forms and H27 moves from O9 to N8.", "unstable_mode_per_cm": "394i", "that_mode_mostly_changes": ["N8–H27", "O9–H27"], "free_energy_at_25_C_kJ_per_mol": {"ωB97M-V": 57.4, "PBE0-D3(BJ)": 50.9, "r²SCAN-D4": 44.8, "LC-ωPBE-D3(BJ)": 52.7, "ωB97M-V in C-PCM": 69.3}, "energy_without_thermal_terms_by_ωB97M-V_kJ_per_mol": -13.3, "centre": "Si2", "centre's_charge": 1.74, "centre's_neighbours": [{"atoms": "Si2–N5", "group": "NH(Si), which leaves", "length_ang": 1.741, "bond_order": 0.73, "charge": -1.18, "hydrogen_bonds_accepted": 0}, {"atoms": "Si2–N1", "group": "NH₂", "length_ang": 1.755, "bond_order": 0.73, "charge": -1.0, "hydrogen_bonds_accepted": 1, "angle_from_the_leaving_atom": 118}, {"atoms": "Si2–N3", "group": "NH₂", "length_ang": 1.758, "bond_order": 0.73, "charge": -1.0, "hydrogen_bonds_accepted": 1, "angle_from_the_leaving_atom": 117}, {"atoms": "Si2–O4", "group": "OH", "length_ang": 1.736, "bond_order": 0.6, "charge": -0.94, "hydrogen_bonds_accepted": 0, "angle_from_the_leaving_atom": 95}, {"atoms": "Si2–O9", "group": "OH₂", "length_ang": 2.043, "bond_order": 0.33, "charge": -0.74, "hydrogen_bonds_accepted": 1, "angle_from_the_leaving_atom": 84}], "other_changing_bonds": [{"atoms": "N8–H27", "length_ang": 1.386, "bond_order": 0.36}, {"atoms": "O9–H27", "length_ang": 1.139, "bond_order": 0.5}]}, {"point": "intermediate 1", "what": "an adduct", "molecules": "Si₂H₁₀N₃O₂⁻ + NH₄⁺ + 3 H₂O", "free_energy_at_25_C_kJ_per_mol": {"ωB97M-V": 55.0, "PBE0-D3(BJ)": 47.5, "r²SCAN-D4": 42.2, "LC-ωPBE-D3(BJ)": 52.8, "ωB97M-V in C-PCM": 60.4}, "energy_without_thermal_terms_by_ωB97M-V_kJ_per_mol": -28.9, "centre": "Si2", "centre's_charge": 1.74, "centre's_neighbours": [{"atoms": "Si2–N5", "group": "NH(Si), which leaves", "length_ang": 1.761, "bond_order": 0.72, "charge": -1.18, "hydrogen_bonds_accepted": 0}, {"atoms": "Si2–N1", "group": "NH₂", "length_ang": 1.773, "bond_order": 0.7, "charge": -1.0, "hydrogen_bonds_accepted": 1, "angle_from_the_leaving_atom": 121}, {"atoms": "Si2–N3", "group": "NH₂", "length_ang": 1.784, "bond_order": 0.7, "charge": -0.99, "hydrogen_bonds_accepted": 1, "angle_from_the_leaving_atom": 119}, {"atoms": "Si2–O4", "group": "OH", "length_ang": 1.82, "bond_order": 0.5, "charge": -0.89, "hydrogen_bonds_accepted": 1, "angle_from_the_leaving_atom": 91}, {"atoms": "Si2–O7", "group": "OH", "length_ang": 1.805, "bond_order": 0.52, "charge": -0.92, "hydrogen_bonds_accepted": 1, "angle_from_the_leaving_atom": 93}]}, {"point": "saddle 2", "what": "Between the two ends of its descents, H23 moves from N8 to N1.", "unstable_mode_per_cm": "1014i", "that_mode_mostly_changes": ["N1–H23", "N8–H23"], "free_energy_at_25_C_kJ_per_mol": {"ωB97M-V": 51.8, "PBE0-D3(BJ)": 41.0, "r²SCAN-D4": 34.1, "LC-ωPBE-D3(BJ)": 44.3, "ωB97M-V in C-PCM": 61.8}, "energy_without_thermal_terms_by_ωB97M-V_kJ_per_mol": -19.8, "note": "By ωB97M-V, with the thermal terms, it lies under a neighbouring minimum, and so is no barrier from that side.", "centre": "Si2", "centre's_charge": 1.75, "centre's_neighbours": [{"atoms": "Si2–N5", "group": "NH(Si), which leaves", "length_ang": 1.751, "bond_order": 0.74, "charge": -1.17, "hydrogen_bonds_accepted": 0}, {"atoms": "Si2–N1", "group": "NH₂", "length_ang": 1.811, "bond_order": 0.61, "charge": -0.9, "hydrogen_bonds_accepted": 1, "angle_from_the_leaving_atom": 117}, {"atoms": "Si2–N3", "group": "NH₂", "length_ang": 1.766, "bond_order": 0.73, "charge": -0.99, "hydrogen_bonds_accepted": 1, "angle_from_the_leaving_atom": 124}, {"atoms": "Si2–O4", "group": "OH", "length_ang": 1.795, "bond_order": 0.53, "charge": -0.92, "hydrogen_bonds_accepted": 1, "angle_from_the_leaving_atom": 93}, {"atoms": "Si2–O7", "group": "OH", "length_ang": 1.808, "bond_order": 0.51, "charge": -0.9, "hydrogen_bonds_accepted": 1, "angle_from_the_leaving_atom": 91}], "other_changing_bonds": [{"atoms": "N1–H23", "length_ang": 1.348, "bond_order": 0.39}, {"atoms": "N8–H23", "length_ang": 1.258, "bond_order": 0.48}]}, {"point": "intermediate 2", "what": "an adduct", "molecules": "Si₂H₁₁N₃O₂ + NH₃ + 3 H₂O", "free_energy_at_25_C_kJ_per_mol": {"ωB97M-V": -1.6, "PBE0-D3(BJ)": -2.6, "r²SCAN-D4": -9.7, "LC-ωPBE-D3(BJ)": -3.9, "ωB97M-V in C-PCM": 8.6}, "energy_without_thermal_terms_by_ωB97M-V_kJ_per_mol": -75.0, "centre": "Si2", "centre's_charge": 1.76, "centre's_neighbours": [{"atoms": "Si2–N5", "group": "NH(Si), which leaves", "length_ang": 1.743, "bond_order": 0.74, "charge": -1.18, "hydrogen_bonds_accepted": 0}, {"atoms": "Si2–N1", "group": "NH₃", "length_ang": 2.063, "bond_order": 0.38, "charge": -0.76, "hydrogen_bonds_accepted": 0, "angle_from_the_leaving_atom": 88}, {"atoms": "Si2–N3", "group": "NH₂", "length_ang": 1.756, "bond_order": 0.74, "charge": -1.0, "hydrogen_bonds_accepted": 1, "angle_from_the_leaving_atom": 123}, {"atoms": "Si2–O4", "group": "OH", "length_ang": 1.672, "bond_order": 0.7, "charge": -0.92, "hydrogen_bonds_accepted": 1, "angle_from_the_leaving_atom": 118}, {"atoms": "Si2–O7", "group": "OH", "length_ang": 1.755, "bond_order": 0.56, "charge": -0.9, "hydrogen_bonds_accepted": 1, "angle_from_the_leaving_atom": 95}]}, {"point": "saddle 3", "what": "Between the two ends of its descents, H24 moves from O9 to N5.", "unstable_mode_per_cm": "984i", "that_mode_mostly_changes": ["O9–H24", "N5–H24"], "free_energy_at_25_C_kJ_per_mol": {"ωB97M-V": 42.9, "PBE0-D3(BJ)": 33.0, "r²SCAN-D4": 22.5, "LC-ωPBE-D3(BJ)": 37.3, "ωB97M-V in C-PCM": 48.9}, "energy_without_thermal_terms_by_ωB97M-V_kJ_per_mol": -27.1, "centre": "Si2", "centre's_charge": 1.77, "centre's_neighbours": [{"atoms": "Si2–N5", "group": "NH₂(Si), which leaves", "length_ang": 1.923, "bond_order": 0.5, "charge": -1.04, "hydrogen_bonds_accepted": 0}, {"atoms": "Si2–N1", "group": "NH₃", "length_ang": 2.025, "bond_order": 0.39, "charge": -0.76, "hydrogen_bonds_accepted": 0, "angle_from_the_leaving_atom": 177}, {"atoms": "Si2–N3", "group": "NH₂", "length_ang": 1.716, "bond_order": 0.84, "charge": -1.04, "hydrogen_bonds_accepted": 0, "angle_from_the_leaving_atom": 93}, {"atoms": "Si2–O4", "group": "OH", "length_ang": 1.682, "bond_order": 0.69, "charge": -0.91, "hydrogen_bonds_accepted": 1, "angle_from_the_leaving_atom": 93}, {"atoms": "Si2–O7", "group": "OH", "length_ang": 1.659, "bond_order": 0.7, "charge": -0.97, "hydrogen_bonds_accepted": 0, "angle_from_the_leaving_atom": 94}], "other_changing_bonds": [{"atoms": "N5–H24", "length_ang": 1.246, "bond_order": 0.48}, {"atoms": "O9–H24", "length_ang": 1.272, "bond_order": 0.38}]}, {"point": "intermediate 3", "what": "an adduct", "molecules": "Si₂H₁₂N₃O₂⁺ + NH₃ + OH⁻ + 2 H₂O", "free_energy_at_25_C_kJ_per_mol": {"ωB97M-V": 42.3, "PBE0-D3(BJ)": 34.6, "r²SCAN-D4": 24.9, "LC-ωPBE-D3(BJ)": 37.2, "ωB97M-V in C-PCM": 51.1}, "energy_without_thermal_terms_by_ωB97M-V_kJ_per_mol": -36.0, "centre": "Si2", "centre's_charge": 1.77, "centre's_neighbours": [{"atoms": "Si2–N5", "group": "NH₂(Si), which leaves", "length_ang": 2.016, "bond_order": 0.41, "charge": -0.96, "hydrogen_bonds_accepted": 0}, {"atoms": "Si2–N1", "group": "NH₃", "length_ang": 1.988, "bond_order": 0.42, "charge": -0.76, "hydrogen_bonds_accepted": 0, "angle_from_the_leaving_atom": 177}, {"atoms": "Si2–N3", "group": "NH₂", "length_ang": 1.712, "bond_order": 0.84, "charge": -1.04, "hydrogen_bonds_accepted": 0, "angle_from_the_leaving_atom": 90}, {"atoms": "Si2–O4", "group": "OH", "length_ang": 1.658, "bond_order": 0.74, "charge": -0.94, "hydrogen_bonds_accepted": 1, "angle_from_the_leaving_atom": 91}, {"atoms": "Si2–O7", "group": "OH", "length_ang": 1.653, "bond_order": 0.71, "charge": -0.97, "hydrogen_bonds_accepted": 0, "angle_from_the_leaving_atom": 92}]}, {"point": "saddle 4", "what": "Between the two ends of its descents, H27 moves from O4 to O9.", "unstable_mode_per_cm": "657i", "that_mode_mostly_changes": ["O9–H27", "O4–H27"], "free_energy_at_25_C_kJ_per_mol": {"ωB97M-V": 34.9, "PBE0-D3(BJ)": 28.0, "r²SCAN-D4": 15.3, "LC-ωPBE-D3(BJ)": 29.6, "ωB97M-V in C-PCM": 46.8}, "energy_without_thermal_terms_by_ωB97M-V_kJ_per_mol": -35.4, "note": "By ωB97M-V, with the thermal terms, it lies under a neighbouring minimum, and so is no barrier from that side.", "centre": "Si2", "centre's_charge": 1.77, "centre's_neighbours": [{"atoms": "Si2–N5", "group": "NH₂(Si), which leaves", "length_ang": 2.067, "bond_order": 0.37, "charge": -0.95, "hydrogen_bonds_accepted": 0}, {"atoms": "Si2–N1", "group": "NH₃", "length_ang": 1.984, "bond_order": 0.42, "charge": -0.76, "hydrogen_bonds_accepted": 0, "angle_from_the_leaving_atom": 178}, {"atoms": "Si2–N3", "group": "NH₂", "length_ang": 1.714, "bond_order": 0.83, "charge": -1.04, "hydrogen_bonds_accepted": 0, "angle_from_the_leaving_atom": 89}, {"atoms": "Si2–O4", "group": "OH", "length_ang": 1.634, "bond_order": 0.8, "charge": -0.99, "hydrogen_bonds_accepted": 1, "angle_from_the_leaving_atom": 91}, {"atoms": "Si2–O7", "group": "OH", "length_ang": 1.661, "bond_order": 0.7, "charge": -0.97, "hydrogen_bonds_accepted": 0, "angle_from_the_leaving_atom": 90}], "other_changing_bonds": [{"atoms": "O4–H27", "length_ang": 1.157, "bond_order": 0.48}, {"atoms": "O9–H27", "length_ang": 1.275, "bond_order": 0.38}]}, {"point": "intermediate 4", "what": "an adduct", "molecules": "Si₂H₁₁N₃O₂ + NH₃ + 3 H₂O", "free_energy_at_25_C_kJ_per_mol": {"ωB97M-V": 16.4, "PBE0-D3(BJ)": 14.4, "r²SCAN-D4": 5.4, "LC-ωPBE-D3(BJ)": 11.8, "ωB97M-V in C-PCM": 27.2}, "energy_without_thermal_terms_by_ωB97M-V_kJ_per_mol": -50.7, "centre": "Si2", "centre's_charge": 1.75, "centre's_neighbours": [{"atoms": "Si2–N5", "group": "NH₂(Si), which leaves", "length_ang": 2.056, "bond_order": 0.37, "charge": -0.93, "hydrogen_bonds_accepted": 0}, {"atoms": "Si2–N1", "group": "NH₃", "length_ang": 2.014, "bond_order": 0.4, "charge": -0.76, "hydrogen_bonds_accepted": 0, "angle_from_the_leaving_atom": 175}, {"atoms": "Si2–N3", "group": "NH₂", "length_ang": 1.725, "bond_order": 0.81, "charge": -1.04, "hydrogen_bonds_accepted": 0, "angle_from_the_leaving_atom": 88}, {"atoms": "Si2–O4", "group": "O", "length_ang": 1.613, "bond_order": 0.85, "charge": -1.04, "hydrogen_bonds_accepted": 3, "angle_from_the_leaving_atom": 93}, {"atoms": "Si2–O7", "group": "OH", "length_ang": 1.665, "bond_order": 0.7, "charge": -0.95, "hydrogen_bonds_accepted": 0, "angle_from_the_leaving_atom": 87}], "imaginary_modes_counted_as_real_per_cm": ["78i", "16i"]}, {"point": "saddle 5", "what": "Between the two ends of its descents, Si2–N5 breaks.", "unstable_mode_per_cm": "131i", "that_mode_mostly_changes": ["Si2–N5"], "free_energy_at_25_C_kJ_per_mol": {"ωB97M-V": 18.3, "PBE0-D3(BJ)": 16.7, "r²SCAN-D4": 7.6, "LC-ωPBE-D3(BJ)": 15.7, "ωB97M-V in C-PCM": 32.4}, "energy_without_thermal_terms_by_ωB97M-V_kJ_per_mol": -44.7, "centre": "Si2", "centre's_charge": 1.77, "centre's_neighbours": [{"atoms": "Si2–N5", "group": "NH₂(Si), which leaves", "length_ang": 2.373, "bond_order": 0.22, "charge": -0.96, "hydrogen_bonds_accepted": 0}, {"atoms": "Si2–N1", "group": "NH₃", "length_ang": 1.941, "bond_order": 0.45, "charge": -0.76, "hydrogen_bonds_accepted": 0, "angle_from_the_leaving_atom": 176}, {"atoms": "Si2–N3", "group": "NH₂", "length_ang": 1.719, "bond_order": 0.81, "charge": -1.04, "hydrogen_bonds_accepted": 0, "angle_from_the_leaving_atom": 84}, {"atoms": "Si2–O4", "group": "O", "length_ang": 1.6, "bond_order": 0.9, "charge": -1.04, "hydrogen_bonds_accepted": 3, "angle_from_the_leaving_atom": 86}, {"atoms": "Si2–O7", "group": "OH", "length_ang": 1.647, "bond_order": 0.75, "charge": -0.96, "hydrogen_bonds_accepted": 0, "angle_from_the_leaving_atom": 87}], "other_imaginary_modes_counted_as_real_per_cm": ["46i"]}, {"point": "the products' complex", "molecules": "SiH₈N₂O₃ + SiH₅N + NH₃ + 2 H₂O", "free_energy_at_25_C_kJ_per_mol": {"ωB97M-V": -28.1, "PBE0-D3(BJ)": -24.2, "r²SCAN-D4": -35.1, "LC-ωPBE-D3(BJ)": -26.3, "ωB97M-V in C-PCM": -17.6}, "energy_without_thermal_terms_by_ωB97M-V_kJ_per_mol": -101.0, "centre": "Si2", "centre's_charge": 1.79, "centre's_neighbours": [{"atoms": "Si2–N5", "group": "NH₂(Si), which leaves", "length_ang": 3.864, "bond_order": 0, "charge": -1.01, "hydrogen_bonds_accepted": 1}, {"atoms": "Si2–N1", "group": "NH₃", "length_ang": 2.025, "bond_order": 0.39, "charge": -0.76, "hydrogen_bonds_accepted": 0}, {"atoms": "Si2–N3", "group": "NH₂", "length_ang": 1.721, "bond_order": 0.81, "charge": -1.05, "hydrogen_bonds_accepted": 0}, {"atoms": "Si2–O4", "group": "OH", "length_ang": 1.706, "bond_order": 0.64, "charge": -0.89, "hydrogen_bonds_accepted": 1}, {"atoms": "Si2–O7", "group": "OH", "length_ang": 1.752, "bond_order": 0.58, "charge": -0.91, "hydrogen_bonds_accepted": 1}, {"atoms": "Si2–O9", "group": "OH", "length_ang": 1.665, "bond_order": 0.71, "charge": -0.95, "hydrogen_bonds_accepted": 1}]}], "barrier": {"at_25_C_kJ_per_mol": {"ωB97M-V": 57.4, "PBE0-D3(BJ)": 50.9, "r²SCAN-D4": 44.8, "LC-ωPBE-D3(BJ)": 52.8, "ωB97M-V in C-PCM": 69.3}, "range_over_the_methods_kJ_per_mol": 24.5, "that_range_as_percent_of_ωB97M-V's_barrier": 43, "by_ωB97M-V_it_runs": "from the separate reactants to saddle 1", "its_parts_by_ωB97M-V_kJ_per_mol": {"energy_in_a_vacuum": -3.8, "the_continuum": -9.5, "zero_point_energy": 10.1, "thermal_enthalpy": -5.8, "minus_T_times_entropy": 66.4}, "the_same_rise_by_the_structures'_B3LYP-D4_kJ_per_mol": 65.4}, "rates": [{"celsius": 25, "barrier_by_ωB97M-V_kJ_per_mol": 57.4, "log10_of_the_rate_per_second_with_1_mol_per_L_of_etchant": {"ωB97M-V": 2.7, "PBE0-D3(BJ)": 3.9, "r²SCAN-D4": 4.9, "LC-ωPBE-D3(BJ)": 3.5, "ωB97M-V in C-PCM": 0.7}, "log10_of_the_dilute_rate_constant_from_the_separate_reactants_by_ωB97M-V_L_per_mol_s": 2.7}, {"celsius": 80, "barrier_by_ωB97M-V_kJ_per_mol": 69.8, "log10_of_the_rate_per_second_with_1_mol_per_L_of_etchant": {"ωB97M-V": 2.5, "PBE0-D3(BJ)": 3.5, "r²SCAN-D4": 4.4, "LC-ωPBE-D3(BJ)": 3.2, "ωB97M-V in C-PCM": 0.8}}], "net_reaction": {"about": "That bond's reaction with the neutral reagent, between separate molecules in the continuum with no explicit water, each at 1 mol/L but for water, which is pure. Against eight measured equilibria, ωB97M-V's net reactions are 28 kJ/mol (109%) too favourable for the four in which HF replaces a borate's OH, and 6 (47%) off on average for the rest.", "smiles": "N[Si](N)(O)N[SiH3] + O >> N[SiH3] + N[Si](N)(O)O", "free_energy_at_25_C_kJ_per_mol": {"ωB97M-V": -39.7, "PBE0-D3(BJ)": -37.1, "r²SCAN-D4": -42.0, "LC-ωPBE-D3(BJ)": -36.2, "CCSD(T)": -38.1, "ωB97M-V in C-PCM": -42.7}, "energy_without_thermal_terms_by_ωB97M-V_kJ_per_mol": -24.9}, "other_saddles_or_held_points": {"about": "These are the structures' own B3LYP-D4 energies, with no thermal terms, above the reactants' complex. None is on the paths above.", "list": [{"between": ["an adduct", "an adduct"], "is_a_saddle": true, "energy_kJ_per_mol": 8.1, "changing_bonds_ang": ["O–H 1.20", "O–H 1.22"]}, {"between": ["intermediate 2", "an adduct"], "is_a_saddle": true, "energy_kJ_per_mol": 16.1, "changing_bonds_ang": ["O–H 1.33", "N–H 1.19"]}, {"between": ["intermediate 2", "an adduct"], "is_a_saddle": true, "energy_kJ_per_mol": 24.7, "changing_bonds_ang": ["N–H 1.25", "O–H 1.27"]}, {"between": ["the reactants' complex", "an adduct"], "is_a_saddle": true, "energy_kJ_per_mol": 43.3, "changing_bonds_ang": ["Si–O 2.33"]}, {"between": ["intermediate 4", "intermediate 2"], "is_a_saddle": true, "energy_kJ_per_mol": 44.6, "changing_bonds_ang": ["N–H 1.20", "O–H 1.34"]}, {"between": ["intermediate 1", "an adduct"], "is_a_saddle": true, "energy_kJ_per_mol": 46.2, "changing_bonds_ang": ["N–H 1.31", "O–H 1.20"]}, {"between": ["intermediate 4", "an adduct"], "is_a_saddle": true, "energy_kJ_per_mol": 51.2, "changing_bonds_ang": ["N–H 1.25", "O–H 1.27"]}, {"between": ["the reactants' complex", "an adduct"], "is_a_saddle": true, "energy_kJ_per_mol": 72.8, "changing_bonds_ang": ["Si–O 1.91", "N–H 1.34", "O–H 1.13", "O–H 1.17", "O–H 1.30"]}]}, "starts_in_the_search": 10288, "series": ["Si–NHSiH₃, with NH₂ or OH on the centre, in which what changes is the number of OH groups on the centre", "Si(NH₂)₂(OH)–NHSiH₃ with each etchant"], "structures_ang": {"the separate cluster": ["N -0.468 0.579 2.081", "Si -0.015 0.574 0.437", "N 1.290 1.677 0.331", "O -1.118 1.071 -0.710", "N 0.180 -1.072 -0.034", "Si -0.251 -1.839 -1.521", "H -0.494 1.441 2.620", "H -1.112 -0.114 2.453", "H 1.650 1.953 -0.581", "H 2.042 1.643 1.017", "H -1.260 2.024 -0.802", "H 0.674 -1.667 0.631", "H -1.722 -1.955 -1.709", "H 0.326 -3.207 -1.509", "H 0.279 -1.109 -2.703"], "the reactants' complex": ["N 0.026 -0.604 -1.943", "Si -0.934 -0.160 -0.545", "N -2.347 0.692 -1.113", "O -0.063 0.762 0.434", "N -1.415 -1.639 0.231", "Si -0.528 -2.712 1.249", "O 0.611 3.241 -0.159", "N 2.457 0.102 0.919", "O -0.689 0.978 3.005", "O 2.429 -1.799 -1.196", "O -1.385 3.166 -2.159", "H -0.405 -1.292 -2.564", "H 0.338 0.178 -2.522", "H -3.016 0.976 -0.395", "H -2.869 0.239 -1.865", "H 3.099 0.884 0.761", "H -2.323 -1.997 -0.071", "H 0.491 -1.941 2.002", "H 0.194 -3.789 0.511", "H -1.447 -3.383 2.205", "H 0.342 2.304 0.089", "H 0.351 3.787 0.597", "H 1.433 0.410 0.763", "H 2.648 -0.659 0.232", "H 2.585 -0.249 1.872", "H -0.472 0.872 2.033", "H -0.464 0.123 3.399", "H 1.545 -1.417 -1.480", "H 2.238 -2.714 -0.938", "H -1.765 2.306 -1.840", "H -0.665 3.334 -1.512"], "saddle 1": ["N -0.061 -0.828 -2.078", "Si -0.153 0.473 -0.904", "N -1.484 1.620 -0.866", "O 0.929 1.466 -1.827", "N 0.865 0.387 0.506", "Si 2.513 0.864 0.597", "O 1.999 -2.573 -1.353", "N -0.193 -2.880 0.837", "O -1.382 -0.755 0.173", "O -1.203 3.070 1.495", "O -2.029 0.582 2.589", "H -0.831 -1.492 -2.121", "H 0.174 -0.532 -3.025", "H -2.425 1.267 -0.696", "H -1.515 2.265 -1.655", "H 1.009 2.380 -1.523", "H 0.493 -0.035 1.353", "H 3.393 0.151 -0.370", "H 2.737 2.320 0.386", "H 2.995 0.533 1.966", "H 1.298 -1.911 -1.623", "H 2.743 -2.031 -1.052", "H -0.749 -3.731 0.721", "H 0.640 -2.963 0.239", "H 0.121 -2.850 1.810", "H -2.211 -0.994 -0.270", "H -0.879 -1.731 0.478", "H -1.892 3.751 1.495", "H -1.287 2.616 0.604", "H -1.843 0.066 1.776", "H -1.770 1.495 2.338"], "intermediate 1": ["N -0.388 -1.303 -0.651", "Si -0.140 -0.447 0.882", "N 0.949 0.965 0.946", "O -1.531 0.626 0.406", "N -0.990 -0.950 2.339", "Si -2.627 -0.647 2.757", "O 1.251 -1.553 1.200", "N 0.462 0.274 -2.798", "O -1.794 1.825 -1.976", "O 2.566 1.318 -1.236", "O 3.213 -1.411 -0.690", "H -1.359 -1.338 -0.960", "H -0.006 -2.247 -0.680", "H 1.725 0.877 1.603", "H 0.504 1.868 1.107", "H -1.647 1.391 0.986", "H -0.515 -1.638 2.921", "H -3.628 -1.155 1.776", "H -2.898 -1.343 4.047", "H -2.936 0.794 2.968", "H 1.952 1.244 -0.433", "H 1.698 -1.379 2.040", "H 0.225 -0.433 -2.026", "H 1.321 0.777 -2.508", "H 0.591 -0.180 -3.706", "H -1.722 1.352 -1.097", "H -2.675 1.604 -2.312", "H 3.162 -0.474 -0.964", "H 3.070 2.135 -1.118", "H 2.503 -1.486 0.001", "H -0.336 0.936 -2.822"], "saddle 2": ["N -0.306 1.213 -0.347", "Si 0.312 -0.481 -0.511", "N 2.007 -0.732 -0.936", "O -0.162 -0.396 -2.240", "N -0.816 -1.781 -0.187", "Si -1.151 -2.538 1.320", "O 0.723 -0.374 1.246", "N -2.513 1.183 1.033", "O -0.518 0.889 3.266", "O 3.088 1.768 -1.526", "O 1.128 1.598 -3.606", "H -0.446 1.694 -1.236", "H 0.294 1.801 0.234", "H 2.196 -1.164 -1.839", "H 2.629 -1.136 -0.237", "H -0.060 -1.233 -2.713", "H -1.354 -2.128 -0.978", "H 0.047 -3.117 1.987", "H -1.825 -1.668 2.320", "H -2.083 -3.668 1.043", "H 2.800 2.391 -0.841", "H 1.402 -0.987 1.558", "H -1.482 1.208 0.313", "H -3.064 2.042 0.965", "H -2.175 1.077 1.999", "H -0.699 0.222 3.944", "H -0.050 0.393 2.539", "H 1.848 1.792 -2.970", "H 2.711 0.882 -1.242", "H 0.637 0.860 -3.164", "H -3.119 0.390 0.806"], "intermediate 2": ["N -1.850 0.552 1.629", "Si -0.012 0.308 0.724", "N 0.361 -0.759 2.069", "O -0.916 -0.315 -0.537", "N 0.185 2.038 0.802", "Si 1.323 2.970 -0.097", "O 1.516 0.031 -0.094", "N 0.203 -1.194 -2.855", "O 2.010 -2.699 -0.502", "O -0.192 -3.366 1.198", "O -2.625 1.512 -1.658", "H 0.733 -0.479 -3.357", "H -2.472 1.122 1.049", "H -0.109 -0.625 2.963", "H 1.351 -0.928 2.245", "H 1.273 -3.075 0.024", "H 0.859 -1.946 -2.630", "H 1.236 2.761 -1.568", "H 2.737 2.717 0.293", "H 1.033 4.404 0.174", "H -0.477 -1.576 -3.516", "H 2.300 0.234 0.435", "H -0.507 2.593 1.302", "H -0.435 -0.627 -1.369", "H -1.811 0.996 2.551", "H -0.082 -2.429 1.533", "H 1.867 -1.728 -0.416", "H -2.319 -0.350 1.754", "H -1.014 -3.350 0.685", "H -2.007 0.851 -1.258", "H -2.159 2.356 -1.574"], "saddle 3": ["N 2.948 -0.018 -0.111", "Si 1.107 0.357 -0.867", "N 1.889 0.989 -2.257", "O 0.882 1.239 0.547", "N -0.638 0.806 -1.540", "Si -1.491 -0.413 -2.482", "O 0.776 -1.267 -0.785", "N -0.788 -2.333 1.133", "O -1.809 1.479 0.573", "O 0.855 0.052 3.089", "O -1.953 0.087 2.812", "H -1.278 -1.640 1.705", "H 2.862 -0.464 0.806", "H 1.385 1.337 -3.066", "H 2.893 0.984 -2.409", "H -2.262 2.327 0.459", "H -1.500 -2.945 0.729", "H -2.598 0.265 -3.208", "H -0.622 -1.070 -3.486", "H -2.078 -1.424 -1.577", "H -0.238 -2.908 1.775", "H 0.176 -1.631 -0.052", "H -0.602 1.691 -2.057", "H -1.315 1.124 -0.544", "H 3.490 -0.659 -0.696", "H -0.127 0.025 3.124", "H -0.056 1.520 0.691", "H 3.518 0.823 0.024", "H 1.021 0.446 2.205", "H -1.969 0.665 1.989", "H -2.478 0.558 3.475"], "intermediate 3": ["N 2.904 -0.012 -0.075", "Si 1.112 0.344 -0.857", "N 1.877 0.981 -2.249", "O 0.763 1.215 0.511", "N -0.686 0.798 -1.649", "Si -1.466 -0.483 -2.618", "O 0.737 -1.266 -0.818", "N -0.815 -2.294 1.120", "O -1.760 1.513 0.785", "O 0.903 0.105 3.071", "O -1.899 0.083 2.928", "H -1.255 -1.594 1.724", "H 2.805 -0.466 0.837", "H 1.385 1.343 -3.060", "H 2.883 0.986 -2.388", "H -2.080 2.424 0.853", "H -1.569 -2.857 0.719", "H -2.562 0.147 -3.397", "H -0.487 -1.071 -3.554", "H -2.036 -1.489 -1.703", "H -0.281 -2.915 1.733", "H 0.146 -1.626 -0.070", "H -0.622 1.673 -2.182", "H -1.292 1.054 -0.818", "H 3.473 -0.639 -0.651", "H -0.075 0.049 3.168", "H -0.231 1.432 0.667", "H 3.457 0.837 0.081", "H 0.999 0.493 2.173", "H -1.909 0.701 2.110", "H -2.416 0.536 3.610"], "saddle 4": ["N 2.935 0.103 -0.050", "Si 1.118 0.306 -0.820", "N 1.816 0.994 -2.226", "O 0.633 1.148 0.495", "N -0.741 0.545 -1.691", "Si -1.276 -0.735 -2.816", "O 0.888 -1.338 -0.764", "N -1.127 -1.999 0.917", "O -1.751 1.134 0.962", "O 1.074 0.137 3.008", "O -1.721 0.310 3.471", "H -0.825 -2.247 1.861", "H 2.876 -0.359 0.862", "H 1.292 1.352 -3.018", "H 2.814 1.141 -2.342", "H -2.125 2.022 0.884", "H -1.674 -1.137 0.998", "H -2.378 -0.195 -3.650", "H -0.149 -1.120 -3.689", "H -1.771 -1.877 -2.024", "H -1.763 -2.735 0.603", "H 0.148 -1.643 -0.141", "H -0.781 1.470 -2.134", "H -1.386 0.627 -0.880", "H 3.557 -0.472 -0.626", "H 0.141 0.146 3.312", "H -0.500 1.198 0.725", "H 3.410 0.997 0.106", "H 1.004 0.504 2.092", "H -1.792 0.666 2.529", "H -1.946 1.058 4.044"], "intermediate 4": ["N -1.173 -0.468 -1.964", "Si 0.465 -0.339 -0.799", "N 1.436 -0.313 -2.225", "O -0.090 0.984 -0.062", "N 2.196 -0.344 0.310", "Si 1.946 -0.902 1.996", "O 0.137 -1.823 -0.120", "N -2.381 -2.155 0.862", "O -2.311 0.951 1.352", "O 1.324 2.477 1.547", "O -0.909 2.972 -1.591", "H -2.411 -2.743 1.697", "H -1.195 -1.303 -2.557", "H 1.043 -0.157 -3.149", "H 2.430 -0.105 -2.212", "H -1.452 0.945 0.824", "H -2.609 -1.198 1.153", "H 2.993 -0.277 2.841", "H 0.617 -0.492 2.482", "H 2.116 -2.368 2.019", "H -3.132 -2.476 0.247", "H -0.804 -1.993 0.199", "H 2.590 0.603 0.295", "H 2.893 -0.943 -0.147", "H -2.021 -0.491 -1.392", "H 0.780 1.916 0.908", "H -2.036 1.092 2.269", "H -1.270 0.345 -2.579", "H 1.596 3.249 1.030", "H -0.580 2.209 -1.024", "H -0.187 3.146 -2.211"], "saddle 5": ["N 2.776 -0.346 0.642", "Si 1.023 -0.187 -0.177", "N 1.699 0.184 -1.713", "O 0.420 0.918 0.810", "N -1.051 -0.063 -1.323", "Si -1.411 -1.171 -2.644", "O 0.671 -1.769 0.116", "N -1.786 -2.362 1.091", "O -1.918 0.629 2.015", "O 1.781 2.007 2.788", "O -0.464 3.160 -0.297", "H -1.752 -3.051 1.845", "H 2.679 -0.612 1.627", "H 1.151 0.560 -2.480", "H 2.672 0.468 -1.796", "H -2.509 1.253 1.571", "H -2.106 -1.477 1.501", "H -1.160 -2.554 -2.187", "H -2.822 -1.066 -3.099", "H -0.516 -0.823 -3.770", "H -2.509 -2.675 0.439", "H -0.257 -2.010 0.440", "H -1.098 0.923 -1.600", "H -1.697 -0.152 -0.535", "H 3.365 -1.062 0.204", "H 1.193 2.677 3.163", "H -1.035 0.734 1.547", "H 3.309 0.530 0.629", "H 1.255 1.596 2.035", "H -0.105 2.314 0.103", "H 0.204 3.428 -0.944"], "the products' complex": ["N -2.574 -1.159 0.246", "Si -1.306 0.132 1.156", "N -2.635 0.630 2.130", "O -0.457 -1.293 1.554", "N 1.549 -0.711 -1.308", "Si 2.341 -0.218 -2.767", "O -0.149 1.207 1.914", "N 0.565 2.898 -0.848", "O -1.017 0.710 -0.379", "O 2.453 0.583 1.097", "O 0.107 -3.371 -0.152", "H -2.991 -1.837 0.890", "H -3.344 -0.673 -0.221", "H -2.563 1.410 2.776", "H -3.583 0.274 2.064", "H 0.376 -1.112 2.014", "H 0.616 -0.319 -1.132", "H 1.652 -0.615 -4.028", "H 2.448 1.261 -2.762", "H 3.697 -0.822 -2.784", "H 1.485 2.746 -0.429", "H -0.109 -2.646 0.482", "H 0.211 3.780 -0.472", "H -0.441 1.529 -0.478", "H -0.169 1.199 2.881", "H 1.515 -1.714 -1.117", "H 0.719 3.045 -1.849", "H 2.245 0.113 0.253", "H -2.088 -1.699 -0.475", "H -0.120 -4.186 0.318", "H 1.567 0.858 1.427"]}, "run_times": ["search by a learned potential (OrbMol-v2) plus a model of solvation (31 atoms): 1,067 s on 32 vCPUs (AMD EPYC).", "convergence of saddles, with the descents to their ends, by B3LYP-D4 in C-PCM water, in PySCF, 13 runs (31 atoms): 389 to 1,129 s each on 8 vCPUs (AMD EPYC, Intel Xeon).", "relaxation of the lowest candidates by B3LYP-D4 in C-PCM water, in PySCF, 9 runs (31 atoms): 61 to 864 s each on 8 vCPUs (AMD EPYC, Intel Xeon).", "vibrations by B3LYP-D4 in C-PCM water, in PySCF, 11 runs (31 atoms): 528 to 1,036 s each on 32 vCPUs (AMD EPYC, Intel Xeon).", "search by a learned potential (OrbMol-v2) plus a model of solvation, 3 runs (11 to 16 atoms): 59 to 433 s each on 16 vCPUs (AMD EPYC, Intel Xeon).", "relaxation of the lowest candidates by B3LYP-D4 in C-PCM water, in PySCF, 5 runs (3 to 16 atoms): 17 to 186 s each on 4 vCPUs (AMD EPYC).", "vibrations by B3LYP-D4 in C-PCM water, in PySCF (15 atoms): 123 s on 16 vCPUs (AMD EPYC).", "vibrations by B3LYP-D4 in C-PCM water, in PySCF, 4 runs (3 to 16 atoms): 7 to 267 s each on 4 vCPUs (AMD EPYC).", "search by a learned potential (OrbMol-v2) plus a model of solvation, 2 runs (3 to 7 atoms): 10 to 22 s each on 4 vCPUs (AMD EPYC).", "def2-TZVPD single points in PySCF, in four functionals in SMD water, and in ωB97M-V also in C-PCM and a vacuum, 16 runs (3 to 31 atoms): 18 to 1,418 s each on 4 vCPUs (AMD EPYC)."]}